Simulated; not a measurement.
{"formula": "CoP2", "space_group": "P2_1/c", "property": "relaxed structure and ground state", "method": {"name": "LDA", "program": "dft", "in_general": "The crystal is relaxed with density functional theory in a plane-wave PAW code, using LDA, the local density approximation, with spin. DFT starts from a learned potential's guess (PET-MAD or PET-OMat) where that lies near the starting structure, and from the starting structure too where the guess goes far. A few collinear magnetic orders are tried wherever a moment survives, and the relaxation keeps the starting symmetry unless such an order lowers it. All this is at 0 K, for perfectly ordered crystals, without zero-point energy, spin–orbit coupling, a Hubbard U or long-range dispersion forces.", "caveats": ["Its PAW files were made for PBE, and in tests two programs' LDA formation energies typically differed by 0.01 eV per atom, and by 0.02 in oxides."]}, "values": {"volume_Å3_per_atom": 12.4, "density_g_per_cm3": 5.4, "formation_energy_eV_per_atom": -0.726, "band_gap_eV": 0.53, "least_direct_gap_eV": 0.53, "magnetic_order": "none"}, "structure": {"cell": {"a": 5.44, "b": 5.447, "c": 5.519, "beta": 114.51}, "sites": [["Co", "4e", 0.2277, 0.001, 0.2101], ["P", "4e", 0.1602, 0.1298, 0.8171], ["P", "4e", 0.3433, 0.6285, 0.1292]], "relaxed_in": "LDA", "starting_structure": "a measured one from the Crystallography Open Database", "before_relaxation": {"space_group": "P2_1/c", "cell": {"a": 5.551, "b": 5.549, "c": 5.614, "beta": 114.71}, "sites": [["Co", "4e", 0.2292, 0.0012, 0.2141], ["P", "4e", 0.1617, 0.1279, 0.818], ["P", "4e", 0.341, 0.6267, 0.1352]]}}, "measured": ["Measured at an unlisted temperature: a = 5.551 Å, b = 5.549 Å, c = 5.614 Å and β = 114.71° (Jeitschko et al., Journal of Solid State Chemistry 52, 320, 1984; COD 1536136). The relaxed volume is 5.3% smaller. In the measured cell, the relaxed fractional coordinates put every atom within 0.05 Å of its measured place."], "notes_on_the_results": {"notes": ["Relaxed CoP₂: space group P2_1/c, 12 atoms in the primitive cell, 12.40 Å³ per atom, 5.40 g/cm³", "Neighbours: Co has 6 P at 2.16 to 2.24 Å and 1 Co at 2.60 Å [CoP₆ octahedron, angles 79 to 106°]. P1 has 3 Co (1 at 2.16 and 2 at 2.17 Å) and 1 P at 2.21 Å. P2 has 1 P at 2.21 Å and 3 Co (1 at 2.22 and 2 at 2.24 Å).", "Formation energy: −0.726 eV per atom, from ferromagnetic hcp Co (space group P6_3/mmc) and black P (space group Cmce; measured enthalpies start from red P or else from white P, which lies higher).", "Magnetism: no moments survive from a start with parallel spins.", "Band gap (LDA): 0.53 eV, direct, at the zone-boundary point k = (0.5, 0, 0). The conduction bands are as low at a point near k = (0.2, 0.42, 0.2), to within 0.01 eV. Here k is in the reciprocal axes of the conventional cell."]}, "run_times": {"this_calculation": ["The learned potential PET-OMat, first guess at the structure, which DFT may not use (12 atoms): 7 s on 4 vCPUs (Intel Xeon).", "LDA single point, 3 runs (12 atoms): from 7 s (72 k-points, spin-polarised) to 10 s (256 k-points) on 4 vCPUs (AMD EPYC), summing to 25 s.", "LDA relaxation (12 atoms, 128 k-points, 6 steps): 10 s on 4 vCPUs (AMD EPYC).", "LDA single point with band energies (12 atoms, 144 k-points, bands at 248 k-points): 10 s on 16 vCPUs (Intel Xeon).", "LDA single point with band energies, 2 runs (12 atoms, 144 k-points): 8 s (bands at 51 k-points) and 8 s (bands at 34 k-points) on 4 vCPUs (AMD EPYC).", "Together these used 6.5 vCPU-minutes."]}}